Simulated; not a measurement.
{"step": "CH3C(CH)O* → CH3C(C)O* + H*", "face": "RuAl(100)", "about": "Part of a network of reactions for the thermal atomic layer deposition of RuAl on itself. The slab was cut from the crystal at rev-vdW-DF2's lattice (a = 2.993 Å), and is 8.8 Å thick, with its lowest 57% of atoms held and Al outermost. In rev-vdW-DF2 it had the lowest surface energy of 8 endings of 5 low-index faces that aren't polar, each in its smallest cell, at chemical potentials midway between those of the film's equilibria with its two neighbouring solids. In rev-vdW-DF2's tests of this slab with Cl, CO and an adatom, a finer k-mesh than the energies' moved an energy of adsorption by up to 0.02 eV (0.9%), a wider cell (where the site was the same) by 0.02 eV (0.9%), and more held layers by 0.02 eV (1.2%), where the percentages are of those energies' mean size.", "method": "Plane-wave PAW DFT in our DFT code. rev-vdW-DF2 made the structures and vibrations, from starts that learned potentials proposed, and r²SCAN+rVV10, optB88-vdW and RPBE are single points on those structures. optB88-vdW is close kin to rev-vdW-DF2, so their agreement shows little, and RPBE has no dispersion, so it binds large fragments too weakly. A star marks what is adsorbed. Each fragment is alone in its cell on a clean face, where a film that grows is crowded and rough. Energies are electronic, with no zero-point energy unless they say so. The slab is Al48Ru36, with its lowest 48 atoms held, in a cell of 1.07 nm² by 27.5 Å, with a dipole correction. Its k-mesh is 2×2 shifted for structures and 3×3 for energies, which are extrapolated from a Gaussian smearing of 0.2 eV. Each energy had a search for lower electronic states. rev-vdW-DF2's also tested for a magnet, and the other methods have spin only where it found one. Wavenumbers are with the slab held still, so by the reduced mass the stretch of a bond to one of its atoms is too low, by up to about half where that atom is much the lighter. Reactants and products are each at their lowest found, and apart, from runs that aren't among those timed here. Atoms count as bonded within 1.22 times the sum of their covalent radii plus 0.1 Å, and hollows of different stacking aren't told apart.", "search": "The learned potential PET-MAD began 54 scans and 120 guesses with the bonds half made, and refined the lowest, which it also tried at 72 other places. Another learned potential climbed from 32 copies of the lowest tops. DFT tried 4 of the lowest paths, and a lower one may exist. Moves between sites and conformers are taken to be faster than the step. One calculator jumped between all these structures, which is the likely cause of any warning on its trajectory's energy. This is a second and harder search, whose top is given in place of the first one's.", "known_errors": ["Against 15 barriers of small molecules on Ru, Rh, Ir and NiAl, derived from measurements (three are those of functionals that match molecular beams, one of them RPBE), the mean absolute error was 0.41 eV (46% of the mean size) in rev-vdW-DF2, 0.50 (55%) in r²SCAN+rVV10, 0.35 (39%) in optB88-vdW and 0.16 (18%) in RPBE. On average rev-vdW-DF2 put the 7 from the gas 0.56 eV (77%) too low, the 5 splittings on the surface 0.29 eV (31%) too low and the 3 recombinations 0.28 eV (22%) too high. In rev-vdW-DF2, 29 differences between them of over 0.2 eV (0.87 on average) were 58% off, and 86% had the right sign. So rev-vdW-DF2 missed our pass mark (0.2 eV and 25%, with differences under 50% off and 85% right in sign). RPBE met it. Trends between faces are barely tested. No measured case had a halogen, a precursor or a large ligand, or was on Mo or a silicide.", "A random 162 steps were searched again on PET-MAD alone, about three times as hard and from another seed. In rev-vdW-DF2 its top was over 0.1 eV lower (about 14% of a typical barrier) in 24, and that much higher in 11. Only 10 of the lower ones were converged saddles that lead to the products, and those were at most 0.5 eV lower.", "As a test of the program alone, VASP made r²SCAN+rVV10 single points on the same structures for 1099 steps of smaller fragments without spin. Its barriers differed from our DFT code's by a mean 0.004 eV (0.6% of their mean size), and by at most 0.03."], "outcome": "The top is a saddle that was converged on DFT's forces, with a negative curvature along its mode. DFT relaxations from its two sides gave the structures before and after it. Those could stop at 0.05 eV/Å, so either may be a shelf and no true minimum.", "top_above_the_reactants_eV": {"rev-vdW-DF2": 1.39, "r²SCAN+rVV10": 1.5, "optB88-vdW": 1.49, "RPBE": 1.71, "range": "0.32 eV, 21% of their mean size (0.11 eV without RPBE)"}, "reaction_energy_eV": {"rev-vdW-DF2": 0.32, "r²SCAN+rVV10": 0.38, "optB88-vdW": 0.37, "RPBE": 0.5, "range": "0.18 eV, 46% of their mean size (0.06 eV without RPBE)", "signs": "agree"}, "rates": {"about": "By transition-state theory, at kT/h over the highest in free energy of the top and the two sides, with no tunnelling, diffusion or count of equivalent paths. Where two fragments meet, a constant is per site, and is to be multiplied by both coverages. The adsorbate's atoms vibrate harmonically on a rigid slab, with imaginary modes and those under 50 cm⁻¹ raised to that, which understates the entropy of what is loosely bound.", "°C": [200, 300, 400], "forward": {"rev-vdW-DF2_zero_point_change_to_the_top_eV": -0.17, "rev-vdW-DF2_prefactor_over_the_top_at_300_°C_per_s": "1.7e+12", "log10_rate_constant_per_s": {"rev-vdW-DF2": [-0.9, 1.4, 3.1], "r²SCAN+rVV10": [-2.0, 0.5, 2.3], "optB88-vdW": [-2.0, 0.6, 2.3], "RPBE": [-4.2, -1.3, 0.7], "range": [3.3, 2.7, 2.4], "range_without_RPBE": [1.1, 0.9, 0.8]}}, "backward": {"rev-vdW-DF2_zero_point_change_to_the_top_eV": -0.04, "rev-vdW-DF2_prefactor_over_the_top_at_300_°C_per_s": "2.3e+12", "log10_rate_constant_per_s": {"rev-vdW-DF2": [1.4, 3.3, 4.7], "r²SCAN+rVV10": [0.8, 2.8, 4.3], "optB88-vdW": [0.8, 2.9, 4.3], "RPBE": [-0.1, 2.1, 3.6], "range": [1.5, 1.2, 1.1], "range_without_RPBE": [0.6, 0.5, 0.4]}}}, "in_rev-vdW-DF2": {"apart": {"CH3C(CH)O*": "C to 1 Al; O to 1 Al", "CH3C(C)O*": "C to 3 Al and 1 Ru; O to 1 Al", "H*": "H to 1 Al"}, "along_the_path": {"before": {"eV_against_the_top_on_the_structures_mesh": -0.42, "parting_C1–H2_Å": 1.16, "bonded": "C to 3 Al and 1 Ru; H to 1 Al; C to 1 Al; O to 1 Al"}, "top": {"eV_against_the_top_on_the_structures_mesh": 0.0, "parting_C1–H2_Å": 1.64, "bonded": "C to 3 Al and 1 Ru; H to 1 Al; C to 1 Al; O to 1 Al"}, "after": {"eV_against_the_top_on_the_structures_mesh": -0.9, "parting_C1–H2_Å": 2.87, "bonded": "C to 2 Al and 1 Ru; H to 1 Al; O to 1 Al"}}, "at_the_top": {"bonds_to_the_slab_Å": {"C1–Al(s)": [1.95, 2.32, 2.34], "C1–Ru(s)": [2.27], "H2–Al(s)": [1.68], "C3–Al(s)": [2.26], "O8–Al(s)": [1.8]}, "own_bonds_Å": {"C1–C3": 1.44, "C3–C4": 1.5, "C4–H5": 1.1, "C4–H6": 1.1, "C4–H7": 1.11, "C3–O8": 1.38}, "bader_charge_e": -2.64, "bader_charges_e": {"C1": -1.08, "H2": -0.49, "C3": 0.2, "C4": 0.04, "H5": -0.01, "H6": 0.0, "H7": 0.01, "O8": -1.3}, "work_function_eV": {"clean": 3.36, "with_it": 4.03}, "d_band_centre_of_the_bonded_atoms_when_clean_eV": -1.24, "largest_move_of_a_slab_atom_Å": 0.16, "wavenumbers_cm-1": "851i 110 160 176 212 268 346 359 514 532 627 704 869 987 998 1135 1279 1339 1416 1427 1559 2892 2980 3024", "structure_Å": "C1 0.00 0.00 1.01; H2 -0.17 1.48 1.68; C3 0.97 -0.56 1.91; C4 0.57 -0.97 3.31; H5 -0.39 -1.49 3.32; H6 1.35 -1.60 3.76; H7 0.48 -0.05 3.93; O8 2.24 -0.03 1.85; Ru(s) 0.43 0.11 -1.21; Al(s) 0.00 2.18 0.15; Al(s) -1.70 -0.35 0.13; Al(s) 0.85 -1.98 0.15; Al(s) 2.55 0.49 0.15"}}, "run_times": ["a search for a fragment's poses with the learned potential PET-MAD (92 atoms): 1,669 s on 16 vCPUs (Intel Xeon).", "a search for a step's saddles with the learned potential PET-MAD (92 atoms): 1,854 s on 16 vCPUs (Intel Xeon).", "rev-vdW-DF2 search for a saddle and its ends in our DFT code, with the learned potential PET-MAD choosing the steps, 2 runs (92 atoms): 421 to 556 s each on 16 vCPUs (AMD EPYC).", "rev-vdW-DF2 relaxation of a slab in our DFT code (84 atoms): 28 s on 16 vCPUs (AMD EPYC).", "rev-vdW-DF2 single point on a slab in our DFT code, with a search for lower electronic states, 3 runs (84 to 92 atoms): 16 to 298 s each on 16 vCPUs (AMD EPYC).", "r²SCAN+rVV10 single point on a slab in our DFT code, with a search for lower electronic states, 2 runs (84 to 92 atoms): 105 to 158 s each on 16 vCPUs (AMD EPYC).", "optB88-vdW single point on a slab in our DFT code, with a search for lower electronic states, 2 runs (84 to 92 atoms): 30 to 45 s each on 16 vCPUs (AMD EPYC).", "RPBE single point on a slab in our DFT code, with a search for lower electronic states, 2 runs (84 to 92 atoms): 25 to 53 s each on 16 vCPUs (AMD EPYC, Intel Xeon).", "searches for saddles and their ends with a learned potential, and not DFT (92 atoms): 15 s on one shared H100.", "rev-vdW-DF2 force constants of an adsorbate by finite differences in our DFT code, 2 runs (92 atoms): 448 to 1,231 s each on 16 vCPUs (Intel Xeon)."]}